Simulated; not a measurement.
{"reaction": "Si(tBu)Cl3 → SiCl3 + tBu", "what": "Loss of tBu from (tert-butyl)trichlorosilane as a radical, in the gas", "ligands": {"tBu": "tert-butyl"}, "about": "Each species is calculated as one uncharged molecule in vacuum, in its lowest form found, whatever its form in a real solid, liquid or vapour. Molecules are chosen to fill series, and some have never been made.", "series": ["Loss of tBu from M(tBu)Cl3 as a radical, in the gas", "Loss of X from SiCl3X as a radical, in the gas", "Loss of tBu from Si(tBu)Z3 as a radical, in the gas"], "method": {"program": "The DFT code, in Gaussian basis sets, with all electrons and scalar relativity (X2C).", "structures": "Shapes, conformers and spins were searched with the learned potential OrbMol-v2. The lowest few of each spin were then relaxed in PBE0-D3(BJ), which also gave the harmonic vibrations. That used x2c-TZVPPall on C and H, and the energies' basis on other atoms.", "energies": "Single points on those structures, each with a search for lower electronic states, in x2c-TZVPPall (quadruple zeta from K on) with added diffuse functions, and with no counterpoise correction. Open shells are unrestricted, and so is a singlet where that lowers it. Each species has the spin that is lowest in ωB97M-V, which is the main method. ωB97M(2) is a double hybrid.", "CCSD(T)": "On restricted Hartree–Fock orbitals, in x2c-TZVPPall, plus MP2's change on going to x2c-QZVPPall with added diffuse functions. Hf to Hg instead have cc-pwCVTZ-PP and cc-pwCVQZ-PP, with core potentials. The valence is correlated, with any shells just under it, and the rest is frozen. It isn't extrapolated to a complete basis.", "thermal_terms": "An ideal gas at 1 bar, of rigid rotors with PBE0-D3(BJ)'s unscaled harmonic vibrations. The entropy of modes under about 100 cm⁻¹ is damped by Grimme's formula. Only one conformer counts, so entropies and free energies of floppy molecules are rough. All the methods share these terms, and the spin–orbit shift.", "charges_and_bond_orders": "Intrinsic charges and spin populations come from the DFT code's own form of intrinsic atomic orbitals, and bond orders are Wiberg–Mayer indices in similar orbitals.", "spin_orbit_coupling": "Only degenerate radicals' first-order lowering is counted, from their PBE0 orbitals, or for a free atom from the DFT code's built-in PBE atom."}, "check_against_measurements": "On 36 measured main-group bond enthalpies (nearly all to H, halogens or alkyls, and none of them to Ga or In), ωB97M-V is off by a mean of 10 kJ/mol (3.1%), and passes the marks that were set beforehand. Its changes between like molecules are 18% off, and 40 of the 40 clear ones have the right sign. The other methods' mean errors are PBE0-D3(BJ) 4.7% on 39, r²SCAN-D4 5.4% on 39, ωB97M(2) 3.3%, CCSD(T) 3.3% on 38. Cases that the two ωB97M functionals were probably fitted to don't count for those.", "check_of_the_search": "Of 139 random reactions that were searched again, with 2.5 times the effort and other random starts, 0 of 263 species and 2 of 32 saddles came out over 4 kJ/mol lower. The largest fall in a barrier was 41 kJ/mol (13%). The reaction enthalpies moved by a mean of 0.1 kJ/mol (0.04%). That leaves out 1 whose repeat hadn't ended.", "products_less_reactants": {"enthalpy_at_298_K_kJ_per_mol": {"ωB97M-V": 365.0, "PBE0-D3(BJ)": 335.7, "r²SCAN-D4": 315.9, "ωB97M(2)": 370.2, "CCSD(T)": 364.4}, "agreement": "The 5 values agree on its sign. They span 54 kJ/mol, or 15% of ωB97M-V's.", "its_parts_kJ_per_mol": {"ωB97M-V electronic energy": 377.7, "spin–orbit shift": 0.0, "PBE0-D3(BJ) zero-point energy": -15.8, "heating to 298 K": 3.1}, "PBE0-D3(BJ)_entropy_at_298_K_J_per_mol_K": 211, "ωB97M-V_Gibbs_energy_at_1_bar_kJ_per_mol": {"298 K": 302, "500 K": 259, "700 K": 217}, "D3(BJ)_dispersion's_part_of_PBE0's_value_kJ_per_mol": 22.6}, "the_broken_bond_in_PBE0-D3(BJ)": {"ligand": "tBu", "distances_Å": {"Si–C": 1.873}, "bond_order": 0.81, "relaxed_force_constant_N_per_m": 270, "ligand's_intrinsic_charge_e": -0.2, "ligand's_Bader_charge_e": -0.6, "electronic_energy_to_part_the_unrelaxed_fragments_kJ_per_mol": 383, "their_relaxation_afterwards_kJ_per_mol": {"the rest": -1, "the ligand": -34}}, "ceilings_on_the_rate": {"method": "A rough ceiling, as no path was searched: the equilibrium constant, times the rate at which the two products would rejoin if every collision of hard spheres 5 Å across did so, and at most kT/h. A barrier to rejoining, a change of spin or the need to line up makes the real rate lower, perhaps by powers of ten. It's the forward rate alone, in the high-pressure limit, so a small molecule at a reactor's pressure can be far slower, and a surface far faster. The rates aren't checked against measurements, and an error of 10 kJ/mol changes one 8-fold at 300 °C. The methods share their entropies, whose error can be tenfold too, and isn't in the spread.", "200 °C": {"log10_of_the_rate_per_s": {"ωB97M-V": -19.5, "PBE0-D3(BJ)": -16.2, "r²SCAN-D4": -14.0, "ωB97M(2)": -20.0, "CCSD(T)": -19.4}, "spread_across_methods_in_powers_of_ten": 6.0, "in_ωB97M-V": {"set_by": "the products' parting", "ΔH_kJ_per_mol": 364, "log10_of_the_prefactor_of_exp(−ΔH/RT)_per_s": 20.7}}, "300 °C": {"log10_of_the_rate_per_s": {"ωB97M-V": -12.5, "PBE0-D3(BJ)": -9.8, "r²SCAN-D4": -8.0, "ωB97M(2)": -12.9, "CCSD(T)": -12.4}, "spread_across_methods_in_powers_of_ten": 4.9, "in_ωB97M-V": {"set_by": "the products' parting", "ΔH_kJ_per_mol": 362, "log10_of_the_prefactor_of_exp(−ΔH/RT)_per_s": 20.6}}, "400 °C": {"log10_of_the_rate_per_s": {"ωB97M-V": -7.6, "PBE0-D3(BJ)": -5.3, "r²SCAN-D4": -3.8, "ωB97M(2)": -8.0, "CCSD(T)": -7.5}, "spread_across_methods_in_powers_of_ten": 4.2, "in_ωB97M-V": {"set_by": "the products' parting", "ΔH_kJ_per_mol": 361, "log10_of_the_prefactor_of_exp(−ΔH/RT)_per_s": 20.5}}}, "species": [{"species": "Si(tBu)Cl3", "name": "(tert-butyl)trichlorosilane", "formula": "C4H9Cl3Si", "spin": "singlet", "starts_relaxed": {"by the learned potential": 16, "by DFT, until clearly higher": 1}, "in_PBE0-D3(BJ)": {"bonds_to_the_centre": [{"ligand": "tBu", "count": 1, "distances_Å": {"Si–C": 1.873}, "bond_order": 0.81, "relaxed_force_constant_N_per_m": 270, "ligand's_intrinsic_charge_e": -0.2}, {"ligand": "Cl", "count": 3, "distances_Å": {"Si–Cl": 2.044}, "bond_order": 0.89, "relaxed_force_constant_N_per_m": 279, "ligand's_intrinsic_charge_e": -0.3}], "angles_degrees": {"C–Si–Cl": [111], "Cl–Si–Cl": [108]}, "centre's_charge_e": {"intrinsic": 1.12, "Bader": 2.87}, "dipole_moment_D": 2.29, "highest_filled_level_eV": -8.46, "orbital_gap_eV": 8.13, "zero_point_energy_kJ_per_mol": 335.0, "entropy_at_298_K_J_per_mol_K": 422, "strongest_harmonic_infrared_bands_[cm⁻¹,km/mol]": [[597, 334], [647, 56], [3037, 71], [3109, 48], [3131, 39]], "atoms_Å": "Si 0.000 0.000 0.000; C -2.753 0.167 -0.304; C -1.528 -0.433 -0.994; C -1.657 -1.954 -1.065; C -1.382 0.147 -2.401; H -2.691 1.255 -0.239; H -2.886 -0.229 0.705; H -3.648 -0.083 -0.881; H -0.797 -2.413 -1.554; H -1.765 -2.399 -0.074; H -2.549 -2.212 -1.645; H -2.273 -0.103 -2.986; H -1.289 1.235 -2.385; H -0.515 -0.263 -2.922; Cl 0.240 2.025 0.139; Cl 1.685 -0.766 -0.867; Cl -0.121 -0.747 1.899"}}, {"species": "SiCl3", "name": "silicon trichloride", "formula": "Cl3Si", "spin": "doublet", "⟨S²⟩_in_ωB97M-V": 0.752, "starts_relaxed": {"by the learned potential": 16, "by DFT, until clearly higher": 3}, "in_PBE0-D3(BJ)": {"bonds_to_the_centre": [{"ligand": "Cl", "count": 3, "distances_Å": {"Si–Cl": 2.043}, "bond_order": 0.97, "relaxed_force_constant_N_per_m": 277, "ligand's_intrinsic_charge_e": -0.28}], "angles_degrees": {"Cl–Si–Cl": [109]}, "centre's_charge_e": {"intrinsic": 0.83, "Bader": 2.2}, "centre's_intrinsic_spin_population": 0.73, "dipole_moment_D": 0.56, "highest_filled_level_eV": -7.11, "orbital_gap_eV": 3.62, "zero_point_energy_kJ_per_mol": 13.2, "entropy_at_298_K_J_per_mol_K": 320, "strongest_harmonic_infrared_bands_[cm⁻¹,km/mol]": [[162, 2], [237, 5], [470, 19], [586, 336]], "atoms_Å": "Si 0.000 0.000 0.000; Cl 1.492 -1.090 -0.872; Cl 0.584 1.951 0.158; Cl -0.384 -0.747 1.862"}}, {"species": "tBu", "name": "tert-butyl radical", "formula": "C4H9", "smiles": "C[C](C)C", "spin": "doublet", "⟨S²⟩_in_ωB97M-V": 0.754}], "run_times": ["search over shapes, conformers and spins, with the learned potential OrbMol-v2, 3 runs (4 to 17 atoms): 9 to 63 s each on 4 vCPUs (AMD EPYC).", "PBE0-D3(BJ) relaxations and vibrations, in the DFT code (17 atoms): 176 s on 8 vCPUs (AMD EPYC).", "single points in four functionals, with PBE0's charges and bond orders, in the DFT code (17 atoms): 103 s on 8 vCPUs (AMD EPYC).", "PBE0-D3(BJ) relaxations and vibrations, in the DFT code, 2 runs (4 to 13 atoms): 42 to 69 s each on 4 vCPUs (AMD EPYC).", "single points in four functionals, with PBE0's charges and bond orders, in the DFT code, 2 runs (4 to 13 atoms): 15 to 39 s each on 4 vCPUs (AMD EPYC).", "CCSD(T) in a triple-zeta basis, and MP2 in a quadruple-zeta one, in the DFT code (17 atoms): 329 s on 16 vCPUs (AMD EPYC).", "CCSD(T) in a triple-zeta basis, and MP2 in a quadruple-zeta one, in the DFT code, 2 runs (4 to 13 atoms): 19 to 83 s each on 8 vCPUs (AMD EPYC).", "PBE0-D3(BJ) single points of the two unrelaxed fragments, in the DFT code (4 atoms): 8 s on 4 vCPUs (AMD EPYC)."]}